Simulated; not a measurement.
{"formula": "Ti2CN", "space_group": "P4/mmm", "property": "core-level shift in X-ray photoemission", "of": {"line": "Ti 2p", "reference": "titanium, in space group 194"}, "method": {"name": "r²SCAN without spin–orbit coupling, with a core electron lifted to the Fermi level on one atom in a supercell of 64 atoms, and the valence electrons relaxed (ΔSCF). Our own script subtracts the reference crystal's result", "program": "VASP 6.6.1", "known_error": "In our tests on 43 lines of metals it missed the measured shifts by 0.3 eV on average, and Pd's and Pt's in intermetallics were about 0.6 too high."}, "notes": ["The sites of Ti are numbered as the structure lists them, and a value without a site is the mean over its atoms.", "A positive shift is a higher binding energy than the reference's. The initial-state part is from the level's depth in the ground state, and the screening part is positive where the hole is screened less well than in the reference. Satellites, vibrations and surfaces are left out.", "The level's depth is from the crystal's own cell, and the screening part from two runs of the supercell with the same settings, with the hole and without. There the hole's atom is a species of its own, and the others may have softer PAW files.", "The reference was calculated at its measured structure."], "caution": "The crystal's structure or ground state is in some doubt; see the notes after the results.", "values": {"binding_energy_from_the_fermi_level_eV": 454.67, "binding_energy_shift_eV": 0.87, "initial_state_part_eV": 0.71, "screening_part_eV": 0.15, "binding_energy_from_the_fermi_level_by_site_eV": {"Ti1": 454.76, "Ti2": 454.57}, "binding_energy_shift_by_site_eV": {"Ti1": 0.96, "Ti2": 0.77}, "initial_state_part_by_site_eV": {"Ti1": 0.94, "Ti2": 0.49}, "screening_part_by_site_eV": {"Ti1": 0.03, "Ti2": 0.28}, "counted_from": "the Fermi level", "reference_counted_from": "the Fermi level"}, "structure": {"cell": {"a": 3.025, "c": 4.275}, "sites": [["Ti", "1a", 0, 0, 0], ["Ti", "1d", 0.5, 0.5, 0.5], ["C", "1b", 0, 0, 0.5], ["N", "1c", 0.5, 0.5, 0]], "relaxed_in": "r²SCAN", "starting_structure": "an ordered model of a disordered alloy, made by putting other elements into a structure from the Materials Project or the Crystallography Open Database and relaxing it with the learned potential PET-OMat"}, "ground_state": {"method": "r²SCAN", "program": "our DFT code", "energy_above_hull_meV_per_atom": 6, "magnetic_order": "none"}, "notes_on_the_results": {"notes": ["The remaining notes are on the crystal's structure and ground state.", "The crystal lies 6 meV per atom above another structure of this formula, one from our own calculations in space group I4_1/amd."]}, "run_times": {"this_property": ["VASP, r²SCAN ground state with its core levels, 2 runs: 37 s (2 atoms, 6,776 k-points) and 41 s (4 atoms, 5,324 k-points) on 16 vCPUs.", "VASP, r²SCAN ΔSCF core-level binding energy from a ground state and a core-hole run, 3 runs: from 8.3 min (36 atoms, 4×4×4 k-mesh) to 11 min (64 atoms, 36 k-points) on 16 vCPUs, summing to 28 min.", "Together these used 7.9 vCPU-hours.", "Its runs, timed or not, include those on its reference."]}}